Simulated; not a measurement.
{"formula": "Sr2CrNpO6", "space_group": "P-1", "property": "magnetic ground state among collinear orders", "method": {"name": "r²SCAN+U (U = 1 eV on Cr and 1 eV on Np)", "program": "dft", "known_error": "On oxides and halides with a U in our tests, it told rightly whether a magnet has a net moment or is an antiferromagnet in 158 of 184, missed measured ordered moments by 0.3 μB on average, and gave an order to 10 of 11 that really have none."}, "notes": ["The moments are spins alone, and a site's is that within a sphere whose radius is about 0.4 of its atom's shortest bond.", "A label such as O2 counts that element's sites, in the structure's order.", "The values with spin–orbit coupling rest on a further run, with no atom moved and the spins started along c. All the others leave it out. A small change in an actinide's spin doesn't show that the coupling matters little.", "The crystal's structure is within 0.1 Å of space group C2/m.", "The moments on neptunium are the spins alone, without the orbital moment, which opposes the spin and is usually as large or larger. The real moments on neptunium, and their order, may be quite different, or they may vanish.", "In our tests on oxides, the gap in r²SCAN with a U missed measured ones by 0.5 eV on average, and was about as often too wide as too narrow.", "With spin–orbit coupling a gap in r²SCAN+U is usually too narrow, so it needn't be nearer the real one than the gap without.", "With a U, an order of the d orbitals can distort a crystal far more than it really does."], "caution": "Some of these results are doubtful; see the notes after them.", "values": {"magnetic_order": "antiferromagnetic", "kind_of_order_is_decided_in_this_method": true, "net_moment_μB_per_formula_unit": 0.0, "site_moments_μB": {"Cr": [2.42, -2.42], "Np": [1.79, -1.79], "O2": [0.04, -0.04]}, "with_spin_orbit": {"sizes_of_spin_moments_μB": {"Cr": 2.42, "Np": 1.68}}, "without_it_on_the_same_k_points": {"sizes_of_spin_moments_μB": {"Cr": 2.42, "Np": 1.79}}, "list_of_orders": [{"order": "spins opposed in none of the Cr–Np pairs at 4.04 Å, half at 4.08 Å, half of the Cr–Cr pairs at 5.72 Å and 2/3 at 5.76 Å", "energy_meV_per_magnetic_atom": -3.1}, {"order": "the ground state's order (spins opposed in none of the Cr–Np pairs at 4.04 Å, all at 4.08 Å, all of the Cr–Cr pairs at 5.72 Å and 2/3 at 5.76 Å)", "energy_meV_per_magnetic_atom": -2.3}, {"order": "parallel spins", "energy_meV_per_magnetic_atom": 0}, {"order": "Cr opposed to Np (spins opposed in all of the Cr–Np pairs at 4.04 Å, all at 4.08 Å, none of the Cr–Cr pairs at 5.72 Å and none at 5.76 Å)", "energy_meV_per_magnetic_atom": 2.5}]}, "structure": {"cell": {"a": 5.694, "b": 5.745, "c": 5.748, "alpha": 90.88, "beta": 119.63, "gamma": 119.13}, "sites": [["Sr", "2i", 0.4936, 0.24, 0.7495], ["Cr", "1a", 0, 0, 0], ["Np", "1g", 0, 0.5, 0.5], ["O", "2i", 0.0091, 0.7995, 0.2818], ["O", "2i", 0.0738, 0.3143, 0.2438], ["O", "2i", 0.4848, 0.2059, 0.1984]], "relaxed_in": "r²SCAN+U (U = 1 eV on Cr and 1 eV on Np)", "starting_structure": "a calculated one, made by putting other elements into a structure from the Materials Project or the Crystallography Open Database and relaxing it with the learned potential PET-OMat"}, "ground_state": {"method": "r²SCAN+U", "program": "dft", "energy_above_hull_meV_per_atom": 14}, "notes_on_the_results": {"notes": ["By their coarse meshes of k-points, the list's energies can be several meV off.", "The crystal's relaxation began in space group I4/m with 10 atoms in the primitive cell, and didn't keep that symmetry.", "Spins are parallel out to 4.03 Å, and opposed in all of the Cr–Np pairs at 4.07 Å and in all at 4.09 Å. The spins form alternating (1 1 −1) layers, 2.9 Å apart. The pairs that O bridges at over 140° are Cr–O–Np at 4.03 Å (157°), all parallel; and Cr–O–Np at 4.07 Å (162°) and 4.09 Å (164°), all opposed.", "This is the lowest state found from 13 collinear starts. The list's distances and energies, per Cr or Np atom, are from rougher runs with fewer k-points, on the structure relaxed from parallel spins. With the two compared states relaxed and with the full k-points, this state lies 4.7 meV per Cr or Np atom below parallel spins. The order that is lowest in the list ends 0.2 meV per Cr or Np atom above this one. The list leaves out further states, from +0.2 up.", "The electrons with a U may settle in several states, and this is the lowest that a search found in this cell. The orbitals with a U have less symmetry than the starting structure, and the atoms were free to follow. A run that starts from free atoms' orbitals, with high parallel spins, ends instead in a metal. That lies 36 meV per atom above the lowest state that a search of the orbitals finds, with both on a starting guess that a learned potential had relaxed and DFT hadn't."]}}